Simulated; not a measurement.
{"material": "amorphous C₅₅Si₂₀N₁₈H₇ at 2.419 g/cm³", "family": "covalent amorphous films", "design": {"base": "C", "second": "Si", "second_percent": 20, "third": "N", "third_percent": 18, "fourth": "H", "fourth_percent": 7, "packing": 80}, "nominal_atomic_percent": {"C": 55.0, "H": 7.0, "N": 18.0, "Si": 20.0}, "method": "One cell of this glass, which learned potentials quenched from the melt and DFT then relaxed. One cell's values scatter about the glass's. Springs hindered gas molecules from forming while it was hot, and where there is Si they also hinder any O from bonding to C or H. The density is an input. So fast a quench leaves far more dangling bonds than a real film has, and the composition may really crystallise or unmix. VASP then calculated the cells in r²SCAN+rVV10 at one k-point, without spin. A cell counts as relaxed if no force is over 0.15 eV/Å. A learned potential proposes how the ions follow a strain or a field, and directions in which it slides are pinned. That can leave one cell's modulus a fifth too high. The moduli are Voigt's averages, an upper bound. Neighbours are counted within 0.4 Å of the sum of their covalent radii but not across four-membered rings, and their means are over the atoms other than hydrogen. The mean bond length averages each kind of bond's median, and leaves out bonds to hydrogen. The formation energy is from the elements' crystals and molecules, whose runs had their own cutoff and k-meshes, with no correction. The electrons' responses are plain r²SCAN's. The spectrum is of independent electrons on a finer mesh, with the empty bands raised by HSE06's shift. The index is at 633 nm, from ε∞ in a finite field, with that spectrum's dispersion. A defect's absorption can pull a cell's index below √ε∞.", "check_against_measurements": {"summary": "Against measurements on deposited films, at their measured densities, this method's mean error, and its root-mean-square error in a change, were: Young's modulus 15% high and 31% (9 cases, and 4 with no value); index 31% high and 76% (10 cases, and 7 with no value); dielectric constant κ 4% low and 23% (13 cases, and 1 with no value). Over amorphous materials of all sorts, they were 1% high and 2% for 50 bond lengths, and 1% high and 13% for 53 coordination numbers. The index did no better than predicting no change. No formation energy or thermal conductivity was compared.", "properties": {"Young's modulus": {"bar": "missed, with an error in a change of 31%, against a bar of 22% and 143% for predicting no change", "least_change_taken_as_resolved": "37%"}, "dielectric constant κ": {"bar": "missed, with an error in a change of 23%, against a bar of 15% and 40% for predicting no change", "least_change_taken_as_resolved": "27%"}, "mean bond length": {"bar": "missed, with an error in a change of 2.7% among films, against a bar of 2% and 22% for predicting no change", "least_change_taken_as_resolved": "4%"}, "mean coordination number": {"bar": "missed, with an error in a change of 13% (15% among films), against a bar of 10% and 69% for predicting no change", "least_change_taken_as_resolved": "17%"}}, "failed": {"refractive index": "an error in a change of 76%, against a bar of 3.5% and 18% for predicting no change"}}, "atoms_in_the_cell": {"C": 57, "H": 7, "N": 19, "Si": 21}, "density_g_per_cm3": 2.419, "youngs_modulus_gpa": 215.759, "mean_coordination": 3.33, "mean_bond_length_angstrom": 1.632, "formation_energy_ev_per_atom": -0.011, "pressure_gpa": -2.106, "bulk_modulus_gpa": 139.896, "shear_modulus_gpa": 86.793, "hse06_gap_between_levels_at_gamma_ev": 0.247, "failures": ["It gave no response to a field. Its gap in r²SCAN is under 0.25 eV, which is too narrow for a finite field."], "structure_from_the_learned_potential": {"cubic_cell_side_angstrom": 10.204, "positions_angstrom": {"C": [[4.803, 8.081, 0.342], [0.85, 3.119, 1.028], [0.867, 9.556, 6.403], [5.797, 7.339, 3.85], [7.217, 7.718, 9.645], [2.42, 2.979, 9.311], [4.891, 1.15, 5.428], [9.583, 3.087, 1.223], [2.419, 8.921, 2.976], [0.977, 8.908, 5.161], [4.034, 1.739, 7.834], [9.306, 8.134, 7.025], [3.868, 1.888, 2.539], [2.118, 3.23, 1.867], [4.881, 10.116, 1.78], [6.35, 2.333, 7.944], [9.955, 9.385, 7.222], [3.729, 8.256, 2.797], [9.043, 7.78, 5.668], [6.032, 4.263, 6.35], [9.903, 7.702, 3.31], [4.968, 1.674, 10.106], [8.763, 1.91, 1.208], [8.184, 1.59, 0.025], [5.221, 1.957, 8.656], [1.881, 0.142, 6.926], [10.071, 8.155, 4.727], [8.373, 8.323, 9.113], [2.442, 2.205, 2.978], [3.059, 0.2, 6.238], [4.465, 0.715, 2.92], [6.197, 8.538, 10.099], [9.67, 0.009, 8.286], [7.768, 7.542, 5.07], [0.314, 1.176, 8.434], [6.368, 7.287, 5.156], [1.028, 2.905, 9.865], [1.66, 1.061, 7.956], [2.163, 9.168, 4.403], [5.171, 7.111, 6.113], [6.469, 9.917, 0.02], [8.6, 9.71, 9.127], [3.942, 7.126, 5.172], [7.748, 2.742, 8.113], [10.122, 2.351, 9.064], [4.466, 0.166, 4.37], [6.036, 2.823, 6.563], [3.19, 9.857, 4.991], [7.692, 0.26, 9.885], [2.713, 1.916, 8.337], [4.112, 1.07, 6.561], [4.54, 8.783, 1.68], [4.373, 7.52, 3.847], [5.918, 2.128, 5.259], [9.194, 7.522, 8.239], [8.619, 2.421, 9.121], [5.424, 0.564, 0.569]], "H": [[1.025, 3.14, 6.04], [7.848, 0.446, 5.994], [2.41, 0.824, 0.877], [4.104, 8.599, 9.857], [5.128, 7.959, 6.82], [5.212, 9.559, 4.372], [2.228, 2.462, 4.015]], "N": [[0.276, 0.119, 2.372], [2.646, 5.915, 9.767], [8.073, 5.317, 8.287], [1.033, 8.119, 0.567], [5.332, 5.669, 8.977], [10.059, 5.686, 0.16], [0.677, 5.035, 7.745], [1.248, 5.469, 4.938], [3.842, 4.543, 4.14], [3.312, 5.112, 7.027], [1.827, 5.95, 2.286], [9.385, 4.925, 2.956], [6.612, 7.254, 2.691], [4.623, 5.369, 1.585], [8.634, 2.151, 3.94], [6.741, 4.406, 3.462], [7.367, 5.193, 0.844], [8.912, 4.378, 5.653], [7.87, 9.964, 3.416]], "Si": [[1.359, 6.505, 0.629], [7.824, 4.227, 6.981], [0.734, 8.633, 2.093], [2.308, 4.797, 8.436], [4.289, 6.238, 0.071], [9.674, 5.818, 8.69], [9.027, 4.804, 1.221], [2.957, 5.58, 5.34], [6.982, 5.889, 9.483], [1.928, 0.537, 2.333], [8.997, 0.905, 2.704], [0.505, 5.959, 3.417], [6.328, 5.549, 2.181], [5.474, 3.936, 4.535], [8.032, 8.141, 3.367], [7.524, 1.035, 4.683], [4.992, 5.526, 7.267], [8.421, 3.917, 3.979], [3.163, 4.817, 2.48], [3.491, 2.439, 0.737], [0.403, 4.476, 6.093]]}}, "structure_relaxed_by_dft": {"cubic_cell_side_angstrom": 10.204, "positions_angstrom": {"C": [[4.817, 8.074, 0.341], [0.858, 3.099, 1.065], [0.822, 9.64, 6.358], [5.817, 7.362, 3.87], [7.252, 7.739, 9.647], [2.403, 3.017, 9.312], [4.916, 1.143, 5.444], [9.573, 3.058, 1.239], [2.448, 8.919, 2.976], [0.98, 8.948, 5.14], [4.035, 1.786, 7.833], [9.342, 8.183, 7.036], [3.843, 1.822, 2.563], [2.132, 3.217, 1.888], [4.895, 10.12, 1.788], [6.38, 2.306, 7.934], [9.899, 9.475, 7.192], [3.741, 8.251, 2.794], [9.089, 7.769, 5.678], [6.012, 4.262, 6.347], [9.919, 7.666, 3.323], [4.962, 1.694, 10.109], [8.767, 1.878, 1.243], [8.13, 1.652, 0.056], [5.22, 1.977, 8.667], [1.844, 0.208, 6.893], [10.093, 8.141, 4.726], [8.4, 8.388, 9.108], [2.441, 2.185, 3.014], [3.038, 0.248, 6.228], [4.494, 0.694, 2.96], [6.213, 8.538, 10.104], [9.634, 0.108, 8.261], [7.796, 7.512, 5.118], [0.292, 1.26, 8.403], [6.399, 7.281, 5.196], [1.017, 2.916, 9.898], [1.639, 1.128, 7.934], [2.17, 9.19, 4.397], [5.198, 7.094, 6.136], [6.446, 9.927, 0.011], [8.566, 9.797, 9.094], [3.954, 7.095, 5.166], [7.755, 2.674, 8.092], [10.113, 2.401, 9.094], [4.494, 0.152, 4.391], [6.076, 2.817, 6.551], [3.194, 9.889, 4.986], [7.636, 0.322, 9.85], [2.693, 1.96, 8.321], [4.112, 1.101, 6.562], [4.545, 8.785, 1.673], [4.396, 7.504, 3.86], [5.941, 2.13, 5.244], [9.187, 7.558, 8.24], [8.611, 2.482, 9.197], [5.416, 0.57, 0.573]], "H": [[1.0, 3.107, 6.055], [7.854, 0.441, 6.044], [2.424, 0.766, 0.853], [4.112, 8.566, 9.839], [5.113, 7.967, 6.813], [5.216, 9.526, 4.414], [2.211, 2.429, 4.055]], "N": [[0.289, 0.09, 2.399], [2.65, 5.923, 9.752], [8.06, 5.283, 8.278], [1.038, 8.103, 0.57], [5.342, 5.667, 8.975], [10.052, 5.681, 0.123], [0.672, 5.065, 7.718], [1.256, 5.429, 4.919], [3.845, 4.51, 4.134], [3.315, 5.1, 7.031], [1.828, 5.918, 2.261], [9.386, 4.897, 2.921], [6.619, 7.229, 2.721], [4.624, 5.341, 1.579], [8.63, 2.138, 3.941], [6.741, 4.393, 3.459], [7.358, 5.209, 0.831], [8.899, 4.368, 5.638], [7.877, 9.943, 3.453]], "Si": [[1.358, 6.482, 0.611], [7.824, 4.184, 6.987], [0.737, 8.616, 2.094], [2.303, 4.793, 8.433], [4.292, 6.224, 0.064], [9.652, 5.839, 8.653], [9.012, 4.783, 1.166], [2.968, 5.554, 5.338], [6.994, 5.906, 9.464], [1.935, 0.529, 2.323], [9.006, 0.87, 2.72], [0.515, 5.92, 3.4], [6.319, 5.517, 2.167], [5.472, 3.923, 4.538], [8.047, 8.128, 3.391], [7.543, 1.033, 4.729], [5.002, 5.528, 7.264], [8.416, 3.908, 3.969], [3.163, 4.772, 2.47], [3.463, 2.411, 0.742], [0.395, 4.459, 6.084]]}}, "run_times": ["melt and quenches on learned NEPs in LAMMPS, and an anneal on PET-MAD-S 1.6, 6 runs (104 to 108 atoms): 3,337 to 6,574 s each on 4 vCPUs (AMD EPYC, Intel Xeon).", "r²SCAN+rVV10 relaxation in VASP, 6 runs (104 to 108 atoms): 299 to 715 s each on 16 vCPUs (AMD EPYC, Intel Xeon).", "r²SCAN response to a field in VASP (105 atoms): 864 s on 16 vCPUs (Intel Xeon).", "r²SCAN+rVV10 force constants in VASP (105 atoms): 843 s on 16 vCPUs (AMD EPYC).", "r²SCAN+rVV10 elastic constants in VASP, 6 runs (104 to 108 atoms): 644 to 1,191 s each on 16 vCPUs (AMD EPYC, Intel Xeon).", "HSE06 levels in VASP, 4 runs (104 to 105 atoms): 76 to 740 s each on 16 vCPUs (AMD EPYC).", "r²SCAN optical spectrum in VASP, 4 runs (104 to 105 atoms): 217 to 491 s each on 16 vCPUs (AMD EPYC, Intel Xeon).", "r²SCAN response to a field in VASP, with no result, 3 runs: 33 to 3,269 s each on 16 vCPUs (AMD EPYC, Intel Xeon)."]}